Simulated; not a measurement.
{"formula": "C2H14F2Fe2N2O10S2", "space_group": "P-1", "property": "electric field gradients and quadrupole couplings", "method": {"name": "r²SCAN+U+rVV10 (U = 2.5 eV on Fe)", "program": "dft", "known_error": "In our tests on 74 crystals, none a known magnet or with a U, 83 quadrupole couplings lay typically 10% from the measured ones, but small ones can be far off, and in four salts with nearly degenerate d orbitals Fe's Mössbauer splittings were mostly 1.6 to 3 times too large."}, "notes": ["The gradients are for atoms at rest. Vzz is the tensor's principal value of largest size. A coupling is the size of eQVzz/h, for the isotope's tabulated quadrupole moment Q (Stone, IAEA, INDC(NDS)-0833, 2021). A site's number counts its element's sites in the structure's order.", "The gradients are those of the magnetic state, whose order, uneven filling of the orbitals or slight distortion can give a site a gradient or an asymmetry that the structure's symmetry forbids. Where it makes a site's atoms differ, the largest is given. An NQR line leaves out the hyperfine field of that order, which would split it.", "Our tests had no ²H, and no ¹⁴N in a molecule. Where water or a CH₃, NH₃ or NH₄ group turns, a measured coupling is an average, and can be far smaller.", "The remaining notes are on the crystal's structure and ground state.", "In our tests on oxides, the gap in r²SCAN with a U missed measured ones by 0.5 eV on average, and was about as often too wide as too narrow.", "r²SCAN+U+rVV10 can choose the wrong magnetic order, or give one to a crystal that really has none."], "caution": "Some of these results are doubtful; see the notes after them.", "structure": {"cell": {"a": 4.958, "b": 7.272, "c": 9.082, "alpha": 72.37, "beta": 85.72, "gamma": 72.39}, "sites": [["N", "2i", 0.0864, 0.219, 0.5484], ["H", "2i", 0.07, 0.7882, 0.5175], ["H", "2i", 0.1106, 0.1062, 0.652], ["H", "2i", 0.1922, 0.5613, 0.3651], ["H", "2i", 0.1673, 0.4176, 0.6538], ["H", "2i", 0.277, 0.194, 0.4919], ["H", "2i", 0.4602, 0.9494, 0.1695], ["H", "2i", 0.4708, 0.7414, 0.1533], ["Fe", "1a", 0, 0, 0], ["Fe", "1c", 0, 0.5, 0], ["C", "2i", 0.0091, 0.4187, 0.5762], ["O", "2i", 0.2874, 0.9033, 0.8256], ["O", "2i", 0.2483, 0.3133, 0.2056], ["O", "2i", 0.3548, 0.5477, 0.8524], ["O", "2i", 0.343, 0.8613, 0.1746], ["O", "2i", 0.3887, 0.7834, 0.6014], ["S", "2i", 0.4456, 0.7267, 0.77], ["F", "2i", 0.0856, 0.2577, 0.9263]], "relaxed_in": "r²SCAN+U+rVV10 (U = 2.5 eV on Fe)", "starting_structure": "a measured one from the Crystallography Open Database"}, "values": {"sites": {"N": {"Vzz_1e21_V_per_m2": 2.38, "asymmetry": 0.05, "Vzz_axis": "towards a neighbouring C", "isotope": "14N", "quadrupole_coupling_size_MHz": 1.18, "highest_NQR_line_MHz": 0.898}, "H1": {"Vzz_1e21_V_per_m2": 2.55, "asymmetry": 0.05, "isotope": "2H", "quadrupole_coupling_size_MHz": 0.176, "highest_NQR_line_MHz": 0.134}, "H2": {"Vzz_1e21_V_per_m2": 2.77, "asymmetry": 0.05, "isotope": "2H", "quadrupole_coupling_size_MHz": 0.191, "highest_NQR_line_MHz": 0.146}, "H3": {"Vzz_1e21_V_per_m2": 2.74, "asymmetry": 0.07, "isotope": "2H", "quadrupole_coupling_size_MHz": 0.189, "highest_NQR_line_MHz": 0.145}, "H4": {"Vzz_1e21_V_per_m2": 2.67, "asymmetry": 0.08, "isotope": "2H", "quadrupole_coupling_size_MHz": 0.185, "highest_NQR_line_MHz": 0.143}, "H5": {"Vzz_1e21_V_per_m2": 2.65, "asymmetry": 0.02, "isotope": "2H", "quadrupole_coupling_size_MHz": 0.183, "highest_NQR_line_MHz": 0.138}, "H6": {"Vzz_1e21_V_per_m2": 3.64, "asymmetry": 0.11, "isotope": "2H", "quadrupole_coupling_size_MHz": 0.251, "highest_NQR_line_MHz": 0.195}, "H7": {"Vzz_1e21_V_per_m2": 3.79, "asymmetry": 0.09, "isotope": "2H", "quadrupole_coupling_size_MHz": 0.262, "highest_NQR_line_MHz": 0.203}, "Fe1": {"Vzz_1e21_V_per_m2": 15.3, "asymmetry": 0.18}, "Fe2": {"Vzz_1e21_V_per_m2": 16.8, "asymmetry": 0.16}, "C": {"Vzz_1e21_V_per_m2": 3.63, "asymmetry": 0.31}, "O1": {"Vzz_1e21_V_per_m2": 13.9, "asymmetry": 0.09, "isotope": "17O", "quadrupole_coupling_size_MHz": 8.63, "highest_NQR_line_MHz": 2.58}, "O2": {"Vzz_1e21_V_per_m2": 13.5, "asymmetry": 0.15, "isotope": "17O", "quadrupole_coupling_size_MHz": 8.33, "highest_NQR_line_MHz": 2.49}, "O3": {"Vzz_1e21_V_per_m2": 13.8, "asymmetry": 0.24, "isotope": "17O", "quadrupole_coupling_size_MHz": 8.52, "highest_NQR_line_MHz": 2.53}, "O4": {"Vzz_1e21_V_per_m2": -13.0, "asymmetry": 0.86, "isotope": "17O", "quadrupole_coupling_size_MHz": 8.07, "highest_NQR_line_MHz": 2.19}, "O5": {"Vzz_1e21_V_per_m2": 13.3, "asymmetry": 0.13, "isotope": "17O", "quadrupole_coupling_size_MHz": 8.25, "highest_NQR_line_MHz": 2.47}, "S": {"Vzz_1e21_V_per_m2": 1.4, "asymmetry": 0.49, "isotope": "33S", "quadrupole_coupling_size_MHz": 2.35, "highest_NQR_line_MHz": 1.22}, "F": {"Vzz_1e21_V_per_m2": 6.82, "asymmetry": 0.41}}}, "ground_state": {"method": "r²SCAN+U+rVV10", "program": "dft", "energy_above_hull_meV_per_atom": 52, "magnetic_order": "ferrimagnetic"}, "notes_on_the_results": {"notes": ["By Löwdin's projections, N's p orbital along the axis of Vzz holds 1.27 electrons, and the two across it 1.41 each on average. These counts move charge from anions to cations, so they compare only between sites with like neighbours, and to about 0.03 electron. In our tests an imbalance of under 0.2 electron followed the gradient poorly.", "Where the asymmetry is near 1, Vzz's sign and axis say little.", "The remaining notes are on the crystal's structure and ground state.", "Its opposed Fe moments are equal, as in an antiferromagnet, and it counts as ferrimagnetic only because no symmetry relates their sites.", "The electrons with a U may settle in several states, and this is the lowest that a search found in this cell."]}, "run_times": {"this_property": ["r²SCAN+U+rVV10 single point with electric field gradients (34 atoms, 140 k-points, spin-polarised): 48 s on 16 vCPUs (AMD EPYC).", "r²SCAN+U+rVV10 single point (34 atoms, 140 k-points, spin-polarised): 61 s on 16 vCPUs (AMD EPYC).", "Together these used 29 vCPU-minutes."]}}